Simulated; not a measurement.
{"formula": "K3Ge2Nb3O13", "space_group": "P-62m", "property": "band gap", "method": {"name": "HSE06, without phonons or spin–orbit coupling, but for the values that name the coupling", "program": "dft", "known_error": "In our tests on 25 oxides of early transition metals to which it gave 2 to 4 eV, HSE06 missed the measured gap, mostly an edge of absorption, by 0.4 eV on average, and was usually too wide."}, "values": {"band_gap_eV": 3.96, "gap_type": "direct", "valence_top_at": "Γ", "conduction_bottom_at": "Γ", "least_direct_gap_eV": 3.96, "band_gap_with_spin_orbit_eV": 3.96}, "structure": {"cell": {"a": 9.283, "c": 7.752}, "sites": [["K", "3f", 0.3975, 0, 0], ["K", "3g", 0.3924, 0, 0.5], ["Ge", "4h", "1/3", "2/3", 0.2262], ["Nb", "6i", 0.7686, 0, 0.2501], ["O", "2c", "1/3", "2/3", 0], ["O", "3f", 0.7202, 0, 0], ["O", "3g", 0.7945, 0, 0.5], ["O", "6i", 0.1732, 0, 0.2199], ["O", "12l", 0.1771, 0.7033, 0.2914]], "relaxed_in": "r²SCAN", "starting_structure": "a calculated one from the Materials Project"}, "ground_state": {"method": "r²SCAN", "program": "dft", "energy_above_hull_meV_per_atom": 28, "band_gap_eV": 3.01, "magnetic_order": "none"}, "notes_on_the_results": {"notes": ["Spin–orbit coupling doesn't change the gap in r²SCAN on this structure, and so is taken not to change HSE06's."]}, "run_times": {"this_property": ["HSE06 single point with band energies (42 atoms, 12 k-points, bands at 4 k-points): 69 s on 16 vCPUs (AMD EPYC).", "r²SCAN+SOC single point with band energies (42 atoms, 3×3×3 k-mesh, with a search for the band edges over many further k-points): 2.3 min on 16 vCPUs (AMD EPYC).", "Together these used 55 vCPU-minutes.", "Of these, the runs added for a study of the band edges with spin–orbit coupling (methods run: r²SCAN+SOC) used 36 vCPU-minutes.", "A calculation may also rest on runs that weren't added for it."]}}